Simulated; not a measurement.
{"what": "The passage of one Bi atom through monolayer 1H-MoS₂ with a vacancy of one Mo and all its six S neighbours.", "series": ["Metals through monolayer 1H-MoS₂ with a vacancy of one Mo and all its six S neighbours (the metal changes)", "Bi through openings in monolayer 1H-MoS₂ (the opening changes)"], "method": "Plane-wave PAW DFT in our DFT code, with a smooth cutoff about 450 eV, Gaussian smearing of 0.01 eV, a dipole correction and a search for lower electronic states at each minimum and top. Structures, and every value that names no other method, are from r²SCAN+rVV10 on Γ alone, at its own lattice constant. The values of HSE06+rVV10, rev-vdW-DF2, RPBE are single points at those structures, and not their own minima or saddles. HSE06's rVV10 has our DFT code's own fitted damping. RPBE has no dispersion. Each value under energies includes the change that r²SCAN+rVV10 gave on a Γ-centred 3×3 k-mesh. The periodic cell is neutral, with one guest, and the sheet free-standing, with no substrate, metal film or field. Energies are static, with no zero-point or thermal terms, and with collinear spin and no spin–orbit coupling.", "search": "The learned potential PET-MAD-S 1.6 proposed the structures: it dropped the atom on up to ten spots of each face (or of one, where they're alike) and put it at 16 random places in the sheet, all within 3.8 Å of the defect's middle, and relaxed 1 way through, of which 1 had its minima relaxed in DFT. The minima and tops given here were then relaxed in r²SCAN+rVV10, with every atom free and the cell fixed, the tops by a climbing elastic band. The atom was also dropped into the widest channel in r²SCAN+rVV10 itself. The path is the lowest over all those hops, which may be joined through copies by symmetry. Hops that looked far lower than the highest weren't climbed. No path was tried on which the atom stays behind in place of one of the sheet's, so a lower route may exist.", "lab_check": "The barriers are unchecked, as we found no measured one for a metal's passage through a known opening. Against related measurements, mostly on supported sheets or bulk crystals, r²SCAN+rVV10 missed two of our marks. Taking a top under the free atom's energy plus 0.3 eV as passable, it gave 4 of 5 reported outcomes (3 of them inferred with DFT's help), but not the only one that was blocked, Au at bilayer silica. For K on graphene it gave a binding 46% (0.46 eV) stronger, and a height just over 7% lower, than those on graphite, against marks of 25% and 7%. It met our marks on 6 bond lengths in graphene's holes (1.2% off on average; 4 are EXAFS fits of N-doped carbon powders) and on adatoms' sites and magnetism (5 of 6 right, but not Co's site).", "known_errors": "The search can miss a lower path or minimum. A second one, with other random starts and twice the effort, moved 5 of 58 random cases' barriers by over 0.1 eV: one down by 0.4 eV (53%), and four up by 8 to 14%. Another learned potential led DFT to a barrier over 0.1 eV lower in 2 of 27 (by 4 to 5%), and to such a deeper minimum in 1 of 28 (by 7% of its binding). Cells about twice as large moved 10 barriers by 0.05 eV on average (1.5% of their mean, but 45% of the smallest), and their binding energies by up to 7%, though the cases that depend most on the k-mesh weren't among them. In 4 cases VASP, on the same structures, differed by up to 0.02 eV in the barrier (at most 8%) and up to 0.13 eV in the binding energy (29% of that one).", "definitions": "A minimum counts if the guest has pulled none of the sheet's atoms from its place and lies within 4.6 Å of the defect's axis, or else only where no other was found. A landing is the lowest such one that an atom dropped from that side relaxed into, which can lie within the sheet, or at which the proposed paths stopped at over 2.1 Å from the middle on that side, if the way from there has the same top. A barrier is the path's top over that landing, so it leaves out the energy to get away again afterwards. The binding energy is the free atom's and the empty sheet's, less that of the deepest minimum that counts, which needn't lie on the path. A height is over the sheet's middle plane, as that lies about the atom. The solid metal is rhombohedral Bi.", "empty_sheet": {"cell": "Mo26S48", "unstrained_lattice_constant_A": 3.172, "faces_are_alike": true, "widest_straight_channel_radius_to_the_nuclei_A": 3.09, "cell_moment_muB": {"r²SCAN+rVV10": 6.0, "HSE06+rVV10": 6.0, "rev-vdW-DF2": 6.0, "RPBE": 6.0}, "highest_filled_and_lowest_empty_level_from_the_upper_vacuum_eV": {"r²SCAN+rVV10": [-5.71, -5.42], "HSE06+rVV10": [-6.04, -5.33]}, "about": "This is the lowest form that was found from starts near the plain cut. One whose atoms have hopped to other sites could be lower.", "largest_move_as_the_opening_relaxed_A": 0.31}, "free_atom_moment_muB": {"r²SCAN+rVV10": 3.0, "HSE06+rVV10": 3.0, "rev-vdW-DF2": 3.0, "RPBE": 3.0}, "outcome": "From above the atom relaxes as far as it does from below, so no barrier was found on the way in. What holds it back is the depth of its minimum. In r²SCAN+rVV10 the opening holds the atom 6.0 eV more tightly than the perfect sheet does, so getting away costs more than passing.", "energies": {"barrier_from_above_eV": {"r²SCAN+rVV10": 0.0}, "binding_energy_eV": {"r²SCAN+rVV10": 6.32, "HSE06+rVV10": 6.62, "rev-vdW-DF2": 6.7, "RPBE": 5.61}, "deepest_minimum_over_the_solid_metal_eV": {"r²SCAN+rVV10": -3.78}, "deepest_minimum_over_an_adatom_on_the_perfect_sheet_eV": {"r²SCAN+rVV10": -6.0, "HSE06+rVV10": -6.26, "rev-vdW-DF2": -6.3, "RPBE": -5.66}}, "agreement": {"binding_energy": "The 4 functionals span 1.09 eV (17% of r²SCAN+rVV10's value), and agree on the sign."}, "landing_from_above": {"height_A": 0.0, "nearest_neighbours_A": {"Mo": [2.99, 2.99, 3.02, 3.02, 3.04, 3.04]}, "guest_hirshfeld_moment_muB": 0.03, "guest_bader_charge_e": -0.34, "largest_move_of_a_sheet_atom_A": 0.15, "cell_moment_muB": {"r²SCAN+rVV10": 1.0, "HSE06+rVV10": 1.0, "rev-vdW-DF2": 1.0, "RPBE": 1.0}, "highest_filled_and_lowest_empty_level_from_the_upper_vacuum_eV": {"r²SCAN+rVV10": [-5.64, -5.47], "HSE06+rVV10": [-5.86, -5.38]}}, "structures": {"about": "Cartesian positions in Å, from r²SCAN+rVV10, of the guest and of 24 of the sheet's atoms about its way.", "cell": [[14.276, 8.242, 0.0], [-14.276, 8.242, 0.0], [0.0, 0.0, 17.0]], "empty": ["Mo 3.09 -0.19 0.00", "S 4.68 -0.92 1.57", "S 4.68 -0.92 -1.57", "S -2.93 1.67 1.52", "S -2.93 1.67 -1.52", "Mo -1.41 2.75 0.00", "S -1.55 4.52 1.56", "S -1.55 4.52 -1.56", "Mo 1.41 2.75 0.00", "S 2.93 1.67 1.52", "S 2.93 1.67 -1.52", "S 1.55 4.52 1.56", "S 1.55 4.52 -1.56", "Mo -1.73 -2.60 0.00", "S 0.00 -3.36 1.51", "S 0.00 -3.36 -1.51", "Mo 1.73 -2.60 0.00", "S 3.16 -3.60 1.57", "S 3.16 -3.60 -1.57", "S -3.16 -3.60 1.57", "S -3.16 -3.60 -1.57", "S -4.68 -0.92 1.57", "S -4.68 -0.92 -1.56", "Mo -3.09 -0.19 0.00"], "landing_from_above": ["Bi 0.02 -0.01 0.00", "Mo 3.01 -0.10 0.00", "S 4.63 -0.90 1.55", "S 4.63 -0.90 -1.55", "S -3.03 1.75 1.55", "S -3.03 1.75 -1.55", "Mo -1.45 2.65 0.00", "S -1.54 4.45 1.55", "S -1.54 4.45 -1.55", "Mo 1.44 2.65 0.00", "S 3.00 1.72 1.56", "S 3.00 1.72 -1.56", "S 1.55 4.45 1.55", "S 1.55 4.45 -1.55", "Mo -1.58 -2.57 0.00", "S 0.01 -3.46 1.56", "S 0.00 -3.46 -1.56", "Mo 1.60 -2.56 0.00", "S 3.09 -3.56 1.55", "S 3.09 -3.56 -1.55", "S -3.08 -3.57 1.55", "S -3.08 -3.57 -1.55", "S -4.63 -0.89 1.55", "S -4.63 -0.89 -1.55", "Mo -3.02 -0.07 0.00"]}, "run_times": ["relaxation with r²SCAN+rVV10 in our DFT code (3 atoms): 6 s on 8 vCPUs (AMD EPYC).", "starting structures, relaxed by the learned potential PET-MAD-S 1.6 (74 atoms): 49 s on 4 vCPUs (AMD EPYC).", "r²SCAN+rVV10 relaxations in our DFT code, with searches for lower electronic states, 22 runs (74 to 75 atoms): 251 to 1,547 s each on 16 vCPUs (AMD EPYC).", "a search for resting places and paths, by the learned potential PET-MAD-S 1.6 (75 atoms): 126 s on 8 vCPUs (Intel Xeon).", "single points in our DFT code, with searches for lower electronic states, by r²SCAN+rVV10, rev-vdW-DF2, RPBE, 3 runs (1 to 75 atoms): 51 to 1,151 s each on 16 vCPUs (AMD EPYC).", "HSE06+rVV10 single point in our DFT code, started from r²SCAN+rVV10's, with searches for lower electronic states, 3 runs (1 to 75 atoms): 17 to 161 s each on one H200.", "r²SCAN+rVV10 relaxation of the solid metal in our DFT code (2 atoms): 22 s on 8 vCPUs (AMD EPYC)."]}